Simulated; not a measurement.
{"formula": "MnPd6Ga5", "space_group": "Cmmm", "property": "Bader charges", "method": {"name": "r²SCAN, with Bader's analysis of the density", "program": "our DFT code", "known_error": "In our tests on over 100 crystals, our DFT code's and VASP's mean charges of an element differed by 0.01 e in the median, and by about 0.3 e at most, in perchlorates, where our DFT code's match a calculation with all the electrons."}, "notes": ["Sites are numbered by element in the order of the structure's list, and are given only where an element's atoms differ by 0.05 e or more.", "A Bader charge is not an oxidation state: in a salt it's usually smaller, and in an alloy it also counts how the atoms share the space.", "Our own script averages the atoms' charges, and gives any maximum of the density on a bond between two like atoms of a non-metal or metalloid to those atoms.", "Electrons between the atoms, as in an electride, count as an atom's unless the density has a maximum there.", "The remaining notes are on the crystal's structure and ground state.", "r²SCAN can give a metal moments that are too large, or that the real one lacks, and can choose the wrong order."], "values": {"mean_charges_e": {"Mn": 0.9, "Pd": -0.61, "Ga": 0.55}, "charges_of_unlike_sites_e": {"Pd1": -0.65, "Pd2": -0.59, "Ga1": 0.53, "Ga2": 0.51, "Ga3": 0.6}, "mean_basin_volumes_Å3": {"Mn": 11.1, "Pd": 17.1, "Ga": 12.3}}, "structure": {"cell": {"a": 4.345, "b": 13.055, "c": 6.161}, "sites": [["Mn", "2a", 0, 0, 0], ["Pd", "4l", 0, 0.5, 0.2617], ["Pd", "8n", 0, 0.172, 0.2506], ["Ga", "2d", 0, 0, 0.5], ["Ga", "4i", 0, 0.3404, 0], ["Ga", "4j", 0, 0.3346, 0.5]], "relaxed_in": "r²SCAN", "starting_structure": "a calculated one from the Alexandria database"}, "ground_state": {"method": "r²SCAN", "program": "our DFT code", "energy_above_hull_meV_per_atom": 65, "magnetic_order": "ferromagnetic"}, "run_times": {"this_property": ["Our DFT code, r²SCAN single point with Bader charges (12 atoms, 576 k-points, spin-polarised): 40 s on 16 vCPUs (AMD EPYC)."]}}